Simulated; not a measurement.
{"material": "amorphous Ta₂O₅", "defect": "interstitial Ag", "method": "These results are calculated by density functional theory, in the hybrid HSE06 unless a key names another functional. The film is modelled by 6 periodic cells, with no surface, which were chosen from 8 for a low energy and a wide gap. First the learned potential PET-MAD-S 1.6 quenched them from the melt at about 70 K/ps, with springs to keep hot anions from pairing. r²SCAN then aged each by keeping whichever of over 100 local disturbances lowered it, and r²SCAN+rVV10 relaxed it to zero stress. Plain r²SCAN then relaxed its atoms once more. Each site is a random hollow of a cell. The film only relaxes about the defect, and isn't melted or annealed with it, so an impurity that was there during growth may be bonded otherwise. The search can move the defect by a bond or more, and to another place at each charge. Our plane-wave PAW DFT code relaxed each charge at fixed volume and spin, first in r²SCAN (500 eV) from distorted starts and from the neighbouring charges' structures, and then in HSE06 (450 eV) from the best of those, and at some sites also from the bond that two holes make in the cell with nothing added, at Γ. Spin–orbit coupling and zero-point motion are left out. Charged cells have Kumagai and Oba's correction, and vertical levels that of Gake et al., both in our own code, with the film's dielectric constants from perturbation theory in r²SCAN, at Γ in one to three of its cells. A carrier that is trapped away from the defect gets a point charge of its own, even in a neutral cell. Where such a neutral has one pair and no spin, the defect's point charge is shifted by the dipole of the ions' moves. With a distant carrier the correction is rough, and can be off by more than the error stated below.", "known_error": "In our tests, mostly on vacancies, H and main-group guests in oxides and nitrides, a site's thermodynamic level in HSE06 moved by 0.05 eV in VASP at the same structures (root mean square), by 0.2 in a cell four times as large, and by 0.2 with 60% more starts, which moved a mean of six sites by 0.1. Most hardly moved, and a few by 1 eV or more. Those starts moved HSE06's vertical levels by 0.4 eV, and formation energies in both HSE06 and r²SCAN by 0.2, apart from two sites in Si₃N₄. Where we compared them, HSE06's gaps of such cells lay from about 1.5 eV under measured ones (SiO₂ and AlN) to about 1 over (Nb₂O₅), so whether a level near an edge is in a real film's gap isn't settled.", "check_against_measurements": "In HSE06, eleven vertical levels in amorphous oxides were 0.9 eV from measured absorption, photoemission and detrapping energies (root mean square), which misses our bar of 0.6, though an absorption also has the attraction that these leave out. The error in a change was 1.2 eV, against 2.1 for predicting none. HSE06's thermodynamic levels in two silicate glasses failed against redox potentials in melts: under 80% of pairs were in order, and changes were worse than predicting none. A melt compensates each charge and these cells don't, and the errors follow the defect's charge, by about 1 eV for each unit.", "definitions": "A level is the Fermi level at which two relaxed charges are equal in energy, whatever barrier lies between them. A vertical level keeps the atoms of its first charge, and has no attraction between electron and hole. Each method's edges are its own highest filled and lowest empty levels of the same cell with nothing added. They can be tail states, and they and the film's own traps can lie on the miscoordinated atoms that a fast quench leaves. U is the level at which a charge gains an electron less that at which it loses one. It is given only at sites where every carrier is on or beside the defect, and the spin on the Ag changes in both steps with no bond between anions made or broken, so its mean needn't be the difference of the mean levels. A carrier counts as spread if under about half of it lies in a sphere of 15 atoms' volume. So small a cell can't hold a shallow, hydrogen-like state. A state with no unpaired electron is spin-restricted. Each method has its own state of each charge, which is the lowest that it found before any correction, except that one with a spread carrier has to be 0.7 eV lower to count, and one with a carrier trapped elsewhere 0.5 eV. Charges that weren't tried can be lower, as the film itself can trap further carriers. A bond is any contact within 0.45 Å of the covalent radii's sum that no third atom bridges at over 80°. But two cations, or two anions, that have two N or O neighbours in common count as bonded only if they share a filled orbital near the gap. Formation energies have the Fermi level at the method's own valence edge, and exchange atoms with fcc Ag. They leave out what the glass itself gained, where undoing the defect shows a gain. If the Ag held all the change, its formal valence would be the charge. An atom's spin or share is that in its Voronoi cell. Where a state lists contacts between the film's cations, two that have an N or O neighbour in common appear only if they share a filled orbital near the gap. A real bond can be missing from that list.", "charges_tried": ["+3", "+2", "+1", "0", "−1"], "site": "2 of 6", "place_angstrom": [10.08, 8.83, 1.69], "the_host_cells_atoms_by_number_of_bonds_in_r2scan": {"O": {"2": 39, "3": 36}, "Ta": {"5": 3, "6": 19, "7": 7, "8": 1}}, "structure_before_relaxing_made_from_the_r2scan_host": {"lattice_angstrom": [[10.972, 0.326, 0.178], [0.326, 10.692, 0.306], [0.178, 0.302, 11.403]], "positions_angstrom": {"O1": [9.12, 1.11, 5.41], "O2": [6.64, 9.66, 9.04], "O3": [6.94, 6.23, 7.43], "O4": [2.41, 11.3, 6.2], "O5": [-0.69, 6.85, 5.86], "O6": [0.71, 10.57, 8.87], "O7": [4.7, 2.61, 10.35], "O8": [5.0, 7.22, 8.99], "O9": [5.05, 10.96, 4.93], "O10": [4.13, 5.21, 5.41], "O11": [1.78, 2.2, 9.85], "O12": [7.24, 2.14, 0.61], "O13": [6.12, 8.64, 3.87], "O14": [2.3, 6.56, 7.61], "O15": [3.1, 6.68, 10.69], "O16": [1.21, -0.17, 0.06], "O17": [9.2, 5.9, 4.28], "O18": [11.85, 8.94, 10.78], "O19": [10.72, 2.73, 11.84], "O20": [6.11, 3.66, 3.48], "O21": [3.36, 7.73, 4.37], "O22": [10.75, 1.38, 3.61], "O23": [0.74, 7.41, 3.54], "O24": [1.09, 4.45, 0.43], "O25": [10.9, 8.22, 8.24], "O26": [6.83, 5.93, 4.72], "O27": [7.34, 10.65, 6.46], "O28": [9.76, 2.86, 9.66], "O29": [2.49, 4.42, 9.53], "O30": [5.36, 8.13, 11.57], "O31": [5.08, 6.54, 2.51], "O32": [4.83, 9.87, 7.11], "O33": [9.37, 0.71, 1.64], "O34": [8.5, 4.32, 6.14], "O35": [7.92, 8.31, 6.05], "O36": [9.06, 9.84, 4.25], "O37": [0.17, 4.16, 8.31], "O38": [1.68, 2.04, 1.8], "O39": [10.62, 2.53, 6.91], "O40": [9.73, 5.13, 11.0], "O41": [7.64, 4.14, 8.94], "O42": [5.32, 7.67, 6.09], "O43": [-1.21, 10.54, 10.7], "O44": [2.3, 7.06, 1.43], "O45": [9.37, 5.84, 7.84], "O46": [1.03, 5.11, 5.94], "O47": [9.27, 8.24, 10.52], "O48": [0.05, 4.51, 2.79], "O49": [8.17, 2.11, 7.61], "O50": [3.13, 0.96, 8.37], "O51": [4.05, 9.06, 2.14], "O52": [7.53, 6.54, 10.31], "O53": [1.52, 9.93, 2.88], "O54": [2.13, 5.14, 3.78], "O55": [3.35, 3.11, 3.4], "O56": [2.87, 3.1, 7.06], "O57": [10.34, 6.9, 1.13], "O58": [4.72, 1.64, 1.7], "O59": [1.23, 2.74, 4.7], "O60": [5.44, 5.37, 10.97], "O61": [3.26, 9.29, 9.56], "O62": [6.61, 10.23, 1.36], "O63": [3.38, 4.55, 1.39], "O64": [5.05, 10.72, 10.9], "O65": [4.38, 2.5, 5.35], "O66": [4.72, 4.62, 8.47], "O67": [7.19, 1.25, 9.94], "O68": [7.52, 7.62, 1.45], "O69": [7.94, 5.13, 1.75], "O70": [11.21, 10.17, 6.13], "O71": [0.66, 6.06, 9.71], "O72": [6.82, 1.14, 3.43], "O73": [8.72, 3.01, 3.49], "O74": [9.09, 10.19, 8.16], "O75": [5.35, 1.66, 7.69], "Ta76": [2.46, 8.34, 2.86], "Ta77": [4.45, 6.31, 12.17], "Ta78": [7.82, 4.61, 3.48], "Ta79": [5.12, 9.08, 9.89], "Ta80": [0.24, 5.82, 4.24], "Ta81": [0.33, 6.09, 7.58], "Ta82": [2.77, 3.79, 5.21], "Ta83": [5.98, 8.61, 1.94], "Ta84": [0.95, 6.64, -0.04], "Ta85": [8.39, 6.34, 6.15], "Ta86": [1.78, 3.88, 2.24], "Ta87": [0.42, 0.71, 1.55], "Ta88": [5.6, 1.16, 0.05], "Ta89": [11.29, 4.23, 10.46], "Ta90": [8.83, 1.56, -0.27], "Ta91": [9.37, 9.85, 6.15], "Ta92": [8.78, 6.74, 11.74], "Ta93": [8.68, 1.03, 3.46], "Ta94": [0.26, 1.14, 5.36], "Ta95": [10.26, 9.46, 9.58], "Ta96": [5.11, 2.06, 3.51], "Ta97": [3.45, 2.87, 8.94], "Ta98": [7.32, 11.47, 8.37], "Ta99": [3.45, 6.04, 8.92], "Ta100": [6.5, 5.53, 9.11], "Ta101": [6.09, 9.38, 5.7], "Ta102": [3.84, 0.93, 6.44], "Ta103": [4.97, 6.63, 4.59], "Ta104": [2.15, 10.82, 9.91], "Ta105": [9.28, 3.69, 7.79], "Ag106": [10.08, 8.83, 1.69]}}, "gap_in_hse06_ev": 4.84, "gap_in_r2scan_ev": 3.73, "levels": [{"charges": "+3/+2", "above_valence_edge_in_hse06_ev": 1.1, "below_conduction_edge_in_hse06_ev": 3.74, "above_valence_edge_in_r2scan_ev": -0.1, "notes_on_hse06": ["Here a carrier lies mainly on the film's atoms beyond the defect's first neighbours at charge +3, in a trap that the film has anyway or that the defect made."]}, {"charges": "+2/+1", "above_valence_edge_in_hse06_ev": 1.07, "below_conduction_edge_in_hse06_ev": 3.77, "above_valence_edge_in_r2scan_ev": 0.58}, {"charges": "+1/0", "above_valence_edge_in_hse06_ev": 4.46, "below_conduction_edge_in_hse06_ev": 0.38, "above_valence_edge_in_r2scan_ev": 3.64, "notes_on_hse06": ["Here a carrier lies mainly on the film's atoms beyond the defect's first neighbours at charge 0, in a trap that the film has anyway or that the defect made."]}, {"charges": "0/−1", "above_valence_edge_in_hse06_ev": 4.57, "below_conduction_edge_in_hse06_ev": 0.27, "above_valence_edge_in_r2scan_ev": 3.79, "notes_on_hse06": ["Here a carrier lies mainly on the film's atoms beyond the defect's first neighbours at charge 0 and −1, in a trap that the film has anyway or that the defect made."]}, {"charges": "+3/+1", "above_valence_edge_in_hse06_ev": 1.09, "below_conduction_edge_in_hse06_ev": 3.75, "above_valence_edge_in_r2scan_ev": 0.24, "notes_on_hse06": ["Here a carrier lies mainly on the film's atoms beyond the defect's first neighbours at charge +3, in a trap that the film has anyway or that the defect made."]}], "vertical_levels": [{"from_charge": "+2", "to_charge": "+1", "above_valence_edge_in_hse06_ev": 2.2, "below_conduction_edge_in_hse06_ev": 2.64}, {"from_charge": "+1", "to_charge": "+2", "above_valence_edge_in_hse06_ev": 0.02, "below_conduction_edge_in_hse06_ev": 4.82}], "states_in_hse06": [{"charge": "+3", "unpaired_electrons": 0, "carriers": "some trapped elsewhere in the film", "lowest_of_the_charges_tried_at_fermi_levels": "below 1.09 eV", "formation_energy_in_r2scan_ev": -2.16, "correction_included_in_hse06_ev": 1.43, "bonds_of_the_added_Ag": "O at 2.15, O at 2.31, O at 2.49, O at 2.55 Å", "new_bonds_between_anions": ["O40–O71 at 1.44 Å"], "trapped_pairs": [{"what": "two holes, in a new bond", "mainly_on": [{"atom": "O40", "from_the_added_atom_angstrom": 4.8, "bonds": "O at 1.44, Ta at 2.10, Ta at 2.31 Å"}, {"atom": "O71", "from_the_added_atom_angstrom": 5.0, "bonds": "O at 1.44, Ta at 2.13, Ta at 2.21, Ta at 2.44 Å"}]}], "other_minima": [{"uncorrected_energy_over_this_in_hse06_ev": 0.44, "unpaired_electrons": 2}, {"uncorrected_energy_over_this_in_hse06_ev": 0.78, "unpaired_electrons": 0, "carriers": "on or beside the defect"}], "unpaired_electrons_tried_in_either_method": [0, 2], "starts": {"HSE06": 3, "r²SCAN": 20}, "largest_force_ev_per_angstrom": 0.044, "relaxed_positions_of_atoms_that_moved_over_0.15_angstrom": {"O5": [-0.7, 6.67, 5.83], "O14": [2.13, 6.56, 7.88], "O18": [11.8, 8.69, 10.78], "O40": [10.03, 5.48, 10.61], "O47": [9.19, 8.39, 10.6], "O53": [1.37, 9.86, 2.86], "O69": [8.02, 5.14, 1.58], "O71": [0.19, 5.87, 9.92], "Ta78": [7.8, 4.68, 3.34], "Ta83": [5.79, 8.68, 1.98], "Ta84": [0.93, 6.55, 0.17], "Ta89": [11.53, 4.03, 10.35], "Ta92": [8.63, 6.95, 11.73], "Ag106": [9.46, 8.46, 2.73]}}, {"charge": "+2", "unpaired_electrons": 1, "carriers": "on or beside the defect", "formation_energy_in_r2scan_ev": -2.25, "correction_included_in_hse06_ev": 0.84, "bonds_of_the_added_Ag": "O at 2.12, O at 2.13, O at 2.24, O at 2.26 Å", "atoms_with_most_spin": [{"atom": "Ag106", "spin": 0.52}, {"atom": "O57", "spin": 0.12, "from_the_added_atom_angstrom": 2.1, "bonds": "Ta at 1.93, Ta at 2.08, Ag at 2.12 Å"}, {"atom": "O23", "spin": 0.11, "from_the_added_atom_angstrom": 2.2, "bonds": "Ta at 1.86, Ta at 2.24, Ag at 2.24 Å"}, {"atom": "O68", "spin": 0.11, "from_the_added_atom_angstrom": 2.3, "bonds": "Ta at 1.93, Ta at 2.13, Ag at 2.26 Å"}], "other_minima": [{"uncorrected_energy_over_this_in_hse06_ev": 0.34, "unpaired_electrons": 1, "carriers": "some trapped elsewhere in the film"}], "unpaired_electrons_tried_in_either_method": [1], "starts": {"HSE06": 2, "r²SCAN": 12}, "largest_force_ev_per_angstrom": 0.016, "relaxed_positions_of_atoms_that_moved_over_0.15_angstrom": {"O68": [7.73, 7.77, 1.6], "Ag106": [9.63, 8.31, 2.71]}}, {"charge": "+1", "unpaired_electrons": 0, "carriers": "on or beside the defect", "lowest_of_the_charges_tried_at_fermi_levels": "above 1.09 eV and below 4.46 eV", "formation_energy_in_r2scan_ev": -1.67, "correction_included_in_hse06_ev": 0.35, "bonds_of_the_added_Ag": "O at 2.20, O at 2.33, O at 2.43, O at 2.56 Å", "unpaired_electrons_tried_in_either_method": [0, 2], "starts": {"HSE06": 1, "r²SCAN": 11}, "largest_force_ev_per_angstrom": 0.022, "relaxed_positions_of_atoms_that_moved_over_0.15_angstrom": {"Ag106": [9.49, 8.44, 2.66]}}, {"charge": "0", "unpaired_electrons": 1, "carriers": "some trapped elsewhere in the film", "lowest_of_the_charges_tried_at_fermi_levels": "above 4.46 eV and below 4.57 eV", "formation_energy_in_r2scan_ev": 1.96, "correction_included_in_hse06_ev": 0.04, "bonds_of_the_added_Ag": "O at 2.19, O at 2.33, O at 2.44 Å", "atoms_with_most_spin": [{"atom": "Ta82", "spin": 0.47, "from_the_added_atom_angstrom": 6.7, "bonds": "O at 1.97, O at 2.01, O at 2.02, O at 2.05, O at 2.08, O at 2.17, O at 2.25 Å"}, {"atom": "Ta102", "spin": 0.11, "from_the_added_atom_angstrom": 7.5, "bonds": "O at 1.88, O at 1.94, O at 1.99, O at 2.10, O at 2.12, O at 2.15, O at 2.26 Å"}], "other_minima": [{"uncorrected_energy_over_this_in_hse06_ev": 0.16, "unpaired_electrons": 1}], "unpaired_electrons_tried_in_either_method": [1], "starts": {"HSE06": 3, "r²SCAN": 12}, "largest_force_ev_per_angstrom": 0.034, "relaxed_positions_of_atoms_that_moved_over_0.15_angstrom": {"O65": [4.61, 2.61, 5.41], "Ta102": [3.81, 1.08, 6.37], "Ag106": [9.5, 8.43, 2.69]}}, {"charge": "−1", "unpaired_electrons": 0, "carriers": "some trapped elsewhere in the film", "lowest_of_the_charges_tried_at_fermi_levels": "above 4.57 eV", "formation_energy_in_r2scan_ev": 5.75, "correction_included_in_hse06_ev": -0.18, "bonds_of_the_added_Ag": "O at 2.10, O at 2.22, O at 2.48 Å", "trapped_pairs": [{"what": "a pair of electrons", "mainly_on": [{"atom": "Ta91", "share": 0.31, "from_the_added_atom_angstrom": 4.0, "bonds": "O at 1.95, O at 1.99, O at 2.05, O at 2.09, O at 2.15, O at 2.23 Å"}, {"atom": "Ta93", "share": 0.24, "from_the_added_atom_angstrom": 3.5, "bonds": "O at 1.88, O at 1.95, O at 1.97, O at 2.07, O at 2.13, O at 2.16 Å"}]}], "unpaired_electrons_tried_in_either_method": [0], "starts": {"HSE06": 3, "r²SCAN": 13}, "largest_force_ev_per_angstrom": 0.034, "relaxed_positions_of_atoms_that_moved_over_0.15_angstrom": {"O1": [9.11, 1.34, 5.45], "O35": [7.92, 8.38, 5.9], "O36": [9.53, 9.79, 4.04], "O70": [11.14, 10.32, 6.18], "Ta91": [9.23, 10.01, 5.99], "Ta93": [8.64, 0.97, 3.6], "Ag106": [9.65, 8.59, 2.32]}}]}